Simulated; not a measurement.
{"formula": "C13HF9N2", "space_group": "P-1", "property": "relaxed structure and formation energy", "method": {"name": "r²SCAN+rVV10", "program": "dft", "known_error": "On molecular and organic crystals with hydrogen in our tests, none with a Hubbard U, it put 14 formation energies 0.1 eV per atom below their measured enthalpies, and made volumes 5% too small, on average. Its competing phases and elements may have used any of our builds. Put on one zero, their energies agreed within 0.13 meV per atom in nine of ten, but about one magnetic run in fifty ended in another state."}, "notes": ["The hull is built from a list of measured and predicted phases of these elements, in the same method. Most of those were relaxed by a learned potential and then loosely by DFT, which in a few left the potential's cell as it was.", "The cohesive energy is relative to free atoms, and not to free molecules.", "An organic compound can lie far above the hull and still keep, since its bonds change only over high barriers.", "The groups are judged by their atoms' distances, and leave out bonds to metals.", "A label such as C1 counts that element's sites, in the structure's order.", "The formation energy is relative to graphite, H₂ molecules, N₂ molecules and F₂ molecules.", "Our list of phases has no other structure of this formula, so none was compared.", "In a crystal of molecules, the gap in r²SCAN+rVV10 was typically 35 to 45% narrower than by G₀W₀ in our tests."], "values": {"formation_energy_eV_per_atom": -0.629, "energy_above_hull_meV_per_atom": 326, "cohesive_energy_eV_per_atom": 5.43, "band_gap_eV": 3.22, "gap_is_direct": true, "least_direct_gap_eV": 3.22, "density_g_per_cm3": 2.13, "volume_Å3_per_atom": 11.09, "magnetic_order": "none", "covalent_groups_of_non_metals_per_formula_unit": {"C13HF9N2": 1}, "dimensions_of_bonding": 0, "is_polar": false, "nearest_neighbours_Å": {"H–N": 1.02, "C–F": 1.32, "C–N": 1.33, "C–C": 1.37}, "neighbours": {"C1 and C2": "3 C at 1.40 to 1.46 Å", "C3, C4, C5, C6, C8, C9, C10, C11 and C13": "1 F at 1.32 to 1.34 Å and 2 C at 1.37 to 1.41 Å", "C7 and C12": "1 N at 1.33 to 1.35 Å and 2 C at 1.39 to 1.46 Å", "H": "1 N at 1.02 Å, facing 1 N at 1.95 Å (N–H···N 138°)", "N1": "1 C at 1.33 Å and 1 N at 1.34 Å (C–N–N 108°)", "N2": "1 H at 1.02 Å, 1 N at 1.34 Å and 1 C at 1.35 Å (N–N–C 112°)", "F1, F2, F3, F4, F5, F6, F7, F8 and F9": "1 C at 1.32 to 1.34 Å"}, "lowest_mixture_of_other_formulas": [{"formula": "C", "share_of_atoms": 0.436}, {"formula": "CF4", "space_group": "C2/c", "share_of_atoms": 0.421, "formation_energy_eV_per_atom": -2.036, "structure_is_from": "the Materials Project"}, {"formula": "N2", "space_group": "P4_2/mnm", "share_of_atoms": 0.074, "formation_energy_eV_per_atom": -0.047, "structure_is_from": "the Materials Project"}, {"formula": "NH4(HF)3F", "space_group": "R3c", "share_of_atoms": 0.069, "formation_energy_eV_per_atom": -1.365, "structure_is_from": "the Materials Project"}], "energy_above_that_mixture_meV_per_atom": 326}, "structure": {"cell": {"a": 3.602, "b": 12.265, "c": 13.661, "alpha": 68.08, "beta": 82.4, "gamma": 89.61}, "sites": [["C", "2i", 0.0125, 0.1197, 0.206], ["C", "2i", 0.0243, 0.8893, 0.2639], ["C", "2i", 0.0227, 0.137, 0.3012], ["C", "2i", 0.0304, 0.3567, 0.6566], ["C", "2i", 0.0724, 0.7581, 0.6876], ["C", "2i", 0.0865, 0.7836, 0.8792], ["C", "2i", 0.1108, 0.0092, 0.1938], ["C", "2i", 0.1622, 0.7011, 0.2432], ["C", "2i", 0.1816, 0.6656, 0.7729], ["C", "2i", 0.1761, 0.1724, 0.635], ["C", "2i", 0.186, 0.6786, 0.8694], ["C", "2i", 0.1864, 0.8236, 0.2044], ["C", "2i", 0.2009, 0.2936, 0.5965], ["H", "2i", 0.4824, 0.8905, 0.0433], ["N", "2i", 0.3037, 0.0131, 0.1026], ["N", "2i", 0.351, 0.9021, 0.1096], ["F", "2i", 0.0486, 0.7449, 0.5966], ["F", "2i", 0.0641, 0.4732, 0.615], ["F", "2i", 0.0975, 0.7897, 0.9745], ["F", "2i", 0.1429, 0.0534, 0.3835], ["F", "2i", 0.2816, 0.5659, 0.7626], ["F", "2i", 0.2933, 0.5913, 0.9514], ["F", "2i", 0.3232, 0.6424, 0.1853], ["F", "2i", 0.3547, 0.1174, 0.5765], ["F", "2i", 0.3984, 0.3544, 0.5024]], "relaxed_in": "r²SCAN+rVV10", "before_relaxation": {"source": "a measured one from the Crystallography Open Database", "space_group": "P-1", "cell": {"a": 3.819, "b": 12.368, "c": 13.775, "alpha": 67.24, "beta": 82.11, "gamma": 89}, "sites": [["C", "2i", 0.0191, 0.1207, 0.2027], ["C", "2i", 0.0267, 0.89, 0.2623], ["C", "2i", 0.0313, 0.1384, 0.2961], ["C", "2i", 0.0371, 0.3542, 0.6556], ["C", "2i", 0.0637, 0.7576, 0.694], ["C", "2i", 0.0849, 0.7846, 0.8819], ["C", "2i", 0.1174, 0.0093, 0.192], ["C", "2i", 0.1579, 0.7014, 0.2472], ["C", "2i", 0.1733, 0.6671, 0.7786], ["C", "2i", 0.1757, 0.1704, 0.6381], ["C", "2i", 0.1826, 0.6806, 0.8731], ["C", "2i", 0.188, 0.824, 0.2064], ["C", "2i", 0.2048, 0.2903, 0.5984], ["H", "2i", 0.462, 0.89, 0.059], ["N", "2i", 0.3131, 0.0133, 0.1033], ["N", "2i", 0.3577, 0.9009, 0.113], ["F", "2i", 0.0433, 0.7443, 0.6033], ["F", "2i", 0.0782, 0.4709, 0.6128], ["F", "2i", 0.0969, 0.7925, 0.9759], ["F", "2i", 0.149, 0.0549, 0.3786], ["F", "2i", 0.2701, 0.567, 0.7699], ["F", "2i", 0.29, 0.5935, 0.9558], ["F", "2i", 0.3196, 0.6419, 0.1917], ["F", "2i", 0.3483, 0.1128, 0.5829], ["F", "2i", 0.4026, 0.3498, 0.505]]}}, "measured": ["Measured at 180 K: a = 3.819 Å, b = 12.368 Å, c = 13.775 Å, α = 67.24°, β = 82.11° and γ = 89.00° (Inorganic Chemistry, 2012; COD 4328484). The relaxed volume is 6.7% smaller. In the measured cell, the relaxed fractional coordinates put every atom but H within 0.11 Å of its measured place, and every H within 0.22 Å. A measured place of H is often rough, above all where it was found with X-rays, which hardly see H and put it too near the atom that it is bonded to."], "notes_on_the_results": {"notes": ["DFT reaches this structure both by itself and after a learned potential has taken the relaxation's first steps. No distortion of lower symmetry was looked for, except any that an order of spins or orbitals brings, so the crystal may be unstable against one.", "Its volume ends 7% smaller than in the measured structure from which it began. The calculation leaves out thermal and zero-point expansion.", "The strongest bonds, judged by their lengths, form separate C₁₃HN₂F₉ groups, and the shortest contact between those is H–N at 1.95 Å. Between atoms other than H it is F–F at 2.69 Å.", "No moments survive from a start with parallel spins.", "The band gap is direct, at the zone-boundary point k = (0.5, 0, 0). The valence bands are as high at a point near k = (0.35, 0.06, 0.14), to within 0.01 eV. The conduction bands are as low at the zone-boundary point k = (0.5, −0.5, 0), to within 0.01 eV. Here k is in the reciprocal axes of the conventional cell."]}, "run_times": {"relaxation_and_ground_state": ["The learned potential PET-MAD, first guess at the structure, which DFT may not use (50 atoms): 36 s on 4 vCPUs (AMD EPYC).", "r²SCAN+rVV10 single point, 2 runs (50 atoms, 20 k-points, spin-polarised): 14 to 20 s each on 16 vCPUs (AMD EPYC).", "r²SCAN+rVV10 relaxation, 5 runs (50 atoms): from 11 s (16 k-points, 8 steps) to 71 s (20 k-points, 14 steps) on 16 vCPUs, summing to 2.2 min.", "r²SCAN+rVV10 single point with band energies, 2 runs (50 atoms, 24 k-points): 17 s (bands at 74 k-points) and 21 s (bands at 105 k-points) on 16 vCPUs (AMD EPYC).", "Together these used 57 vCPU-minutes."]}}